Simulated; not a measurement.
{"formula": "CoRuIr3", "space_group": "C2/m", "property": "magnetocrystalline anisotropy and orbital moments", "method": {"name": "r²SCAN with spin–orbit coupling, in the projected form, by second variation, summed by tetrahedra", "program": "dft", "known_error": "On 20 ferromagnetic metals in our tests, given their measured structures and orders, it had the measured easy direction for 16 and the anisotropy constant within a factor of two for 10, but another order can reverse its sign. r²SCAN has no unique form for spins that can tilt. On 60 random magnets with small cells, in the DFT code but with smearing, older PAW data and coarser k-meshes, the spin–orbit part in its multicollinear form, which we trust less, differed from the projected form's by a median of 21%, and had the other sign for 6. In the projected form, second variation came within 10% of self-consistent runs for 56 of the 58 of those that had both."}, "notes": ["The anisotropy field is 2K/M, the magnetic hardness is √(K/μ₀M²), and the bound on the energy product is for a coercivity as large as that field.", "The anisotropy is for 0 K, and includes the dipolar energy. We haven't tested the orbital moments against measurements.", "An element's sites are numbered as they come in the structure.", "The remaining notes are on the crystal's structure and ground state.", "r²SCAN puts the magnetic metals Cr, Fe and Co too low in energy beside many of their compounds, so one that has been made can seem unstable, most of all where that element is among its competing phases.", "r²SCAN can give a metal moments that are too large, or that the real one lacks, and can choose the wrong order."], "caution": "Some of these results are doubtful; see the notes after them.", "values": {"anisotropy_constant_MJ_per_m3": 0.29, "anisotropy_energy_meV_per_magnetic_atom": 0.12, "easy_axis": "b", "hard_axis": "[1 0 −0.13]", "direction_is_clear_of_the_k_point_error": true, "anisotropy_field_T": 1.8, "magnetic_hardness_parameter": 1.47, "bound_on_the_energy_product_kJ_per_m3": 34, "spin_magnetisation_T": 0.41, "orbital_moments_μB": {"spins along b": {"Co": 0.077, "Ru": -0.003, "Ir1": 0.007, "Ir2": 0.023, "Ir3": 0.016}, "spins along [0.20 0 1]": {"Co": 0.087, "Ru": 0.005, "Ir1": -0.002, "Ir2": 0.011, "Ir3": 0.014}}}, "structure": {"cell": {"a": 9.774, "b": 2.705, "c": 10.23, "beta": 93.45}, "sites": [["Co", "4i", 0.1361, 0, 0.4853], ["Ru", "4i", 0.3329, 0, 0.0836], ["Ir", "4i", 0.0676, 0, 0.1177], ["Ir", "4i", 0.2649, 0, 0.7106], ["Ir", "4i", 0.4681, 0, 0.3261]], "relaxed_in": "r²SCAN", "starting_structure": "a calculated one from the Alexandria database"}, "ground_state": {"method": "r²SCAN", "program": "dft", "energy_above_hull_meV_per_atom": 36, "magnetic_order": "ferromagnetic"}, "notes_on_the_results": {"notes": ["Spin–orbit coupling is added to the collinear state by second variation. In r²SCAN the spin moments within atomic spheres are Co 2.07, Ru −0.11, Ir2 0.22, Ir3 0.30 μB. The magnetic atoms are taken to be those of Co.", "The easiest direction is b. Spins along [0.20 0 1] cost 0.122 meV per magnetic atom more, and along [1 0 −0.13], the hardest, 2.463. The barrier between the first two is K = 0.29 MJ/m³, to within about 0.11 from the k-points and how they are summed.", "In meV per magnetic atom, the energy along [0.20 0 1] less that along b is made of +0.034 from spin–orbit coupling in second variation with smearing, +0.030 from removing the smearing and +0.059 from the dipolar fields between the atoms (without a sample's shape). Half the change in each element's spin–orbit energy is Co +0.316, Ru −0.168, Ir −0.277. That splits what two elements cause together equally between them, and would add up to the first part if second order were exact. Here the shares add up to −0.129, which is far from it, so they are at best a rough guide to which element causes the anisotropy.", "Orbital moments are means over a site's atoms, projected on orthogonalised (Löwdin) atomic orbitals, in second variation, and positive where parallel to the atom's spin.", "The elements' parts nearly cancel, so second variation may be far off a self-consistent result.", "The dipolar part is summed over the spin density of the run without spin–orbit coupling. It leaves out each atom's field on itself, taking an atom to be all the points that lie nearest to it. With touching spheres as the atoms, it would be +0.058 meV per magnetic atom, in place of +0.059.", "In its projected form, r²SCAN sees the spin density only along the direction that is being tested, so a tilt of the spins away from that direction has no exchange field.", "The finest k-mesh has 8,100 points. The directions' energies are summed on it by tetrahedra, which have no smearing but converge more slowly with the k-mesh. The density, the spin and orbital moments and the elements' shares have a Gaussian smearing of 0.1 eV. The PAW data and the cutoff, of 627 eV, are the defaults of the DFT code."]}, "run_times": {"this_property": ["r²SCAN single point (10 atoms, 300 k-points, spin-polarised): 60 s on 8 vCPUs (Intel Xeon).", "NumPy and SciPy, dipolar sum over the spin density: 7 s on 8 vCPUs (Intel Xeon).", "r²SCAN single point with force-theorem magnetic anisotropy, continued from the converged state, 2 runs (10 atoms, 300 k-points, spin-polarised): 11 min (2,400-point k-mesh for the non-self-consistent bands) and 33 min (8,100-point k-mesh for the non-self-consistent bands) on 8 vCPUs (Intel Xeon).", "Together these used 6.0 vCPU-hours."]}}